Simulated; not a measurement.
{"formula": "Li3CePa2Te6", "space_group": "C2/m", "property": "band gap", "method": {"name": "HSE06, without phonons or spin–orbit coupling", "program": "dft", "known_error": "In our tests HSE06 left no gap in two magnets that are measured to have one of about 1 eV or more."}, "notes": ["The calculation keeps the crystal's symmetry, so it could miss a gap that needs orbitals or charges to order, or atoms to pair.", "The remaining notes are on the crystal's structure and ground state.", "Few compounds of Pa have been made, so a missing competing phase is likelier than usual.", "r²SCAN leaves the 4f electron of trivalent Ce at the Fermi level, which can make an insulator a metal. A partly filled 4f shell has several states in r²SCAN, and a calculation can end in one that is up to 0.1 eV per atom above the lowest.", "A partly filled 5f shell has several states in r²SCAN, and a calculation can end in one that is up to 0.1 eV per atom above the lowest, with another gap and another ranking of the magnetic orders. In our tests, r²SCAN's volumes for metals with moments on uranium, plutonium or americium ran from 6% too small to 15% too large.", "The ground state's moments on protactinium are the spins alone, without the orbital moments that spin–orbit coupling brings. The real moments on protactinium, and their order, may be quite different, and in many such metals they vanish.", "DFT can miss strong correlation in the 5f bands of protactinium, so the real states at the Fermi level may be quite different.", "r²SCAN+rVV10 can give a metal moments that are too large, or that the real one lacks, and can choose the wrong order."], "values": {"band_gap_eV": 0.0}, "structure": {"cell": {"a": 7.464, "b": 13.206, "c": 7.604, "beta": 109.67}, "sites": [["Li", "2a", 0, 0, 0], ["Li", "4g", 0, 0.3347, 0], ["Ce", "2d", 0, 0.5, 0.5], ["Pa", "4h", 0, 0.1692, 0.5], ["Te", "4i", 0.2454, 0, 0.7631], ["Te", "8j", 0.2419, 0.1694, 0.2345]], "relaxed_in": "r²SCAN+rVV10", "starting_structure": "a calculated one from the Alexandria database"}, "ground_state": {"method": "r²SCAN+rVV10", "program": "dft", "energy_above_hull_meV_per_atom": 45, "band_gap_eV": 0.0, "band_gap_with_spin_orbit_eV": 0.0, "magnetic_order": "ferromagnetic"}, "notes_on_the_results": {"notes": ["Neither spin has a gap at the Fermi level in HSE06."]}, "run_times": {"this_property": ["HSE06 single point with band energies (12 atoms, 45 k-points, bands at 14 k-points, spin-polarised): 3.2 h on 16 vCPUs (Intel Xeon).", "HSE06 single point with band energies (12 atoms, 45 k-points, bands at 14 k-points, spin-polarised): 27 min on 32 vCPUs (Intel Xeon).", "PBEsol+U single point, 4 runs (12 atoms, 8 k-points, spin-polarised): 22 s to 4.4 min each on 4 vCPUs (Intel Xeon), summing to 7.7 min.", "PBEsol+U search for the lowest filling of the orbitals (12 atoms, 8 k-points, spin-polarised, light settings): 3.8 min on 4 vCPUs (Intel Xeon).", "HSE06 single point with band energies, with its SCF unconverged, 4 runs (12 atoms, 45 k-points, bands at 14 k-points, spin-polarised): 2.5 to 5.5 min each on 32 vCPUs (Intel Xeon), summing to 14 min.", "Together these used 73 vCPU-hours."]}}